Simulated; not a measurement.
{"formula": "Ca2ScAlSe5", "space_group": "Cmc2_1", "property": "band gap under pressure", "method": {"name": "r²SCAN, from cells of slightly less and more volume with the shape and atoms relaxed, at 0 K", "program": "dft", "known_error": "In our tests of r²SCAN on nine mostly stiff crystals without moments, the gap's dE/d ln V was on average 1.0 eV from the measured one and its dE/dP 7 meV per GPa, though a soft crystal's error per GPa can be many times that."}, "notes": ["The remaining notes are on the crystal's structure and ground state.", "The gap in r²SCAN is typically 20 to 30% too narrow, by our tests."], "values": {"gap_slope_with_pressure_meV_per_GPa": -49.3, "gap_slope_with_log_volume_eV": 2.14, "least_direct_gap_slope_with_log_volume_eV": 1.92, "hydrostatic_bulk_modulus_GPa": 43.4}, "structure": {"cell": {"a": 3.927, "b": 17.604, "c": 12.599}, "sites": [["Ca", "4a", 0, 0.1137, 0], ["Ca", "4a", 0, 0.1291, 0.351], ["Sc", "4a", 0, 0.2094, 0.6434], ["Al", "4a", 0, 0.4393, 0.2423], ["Se", "4a", 0, 0.0474, 0.6325], ["Se", "4a", 0, 0.2888, -0.0012], ["Se", "4a", 0, 0.309, 0.2967], ["Se", "4a", 0, 0.3573, 0.6699], ["Se", "4a", 0, 0.4977, 0.9044]], "relaxed_in": "r²SCAN", "starting_structure": "a calculated one from the Alexandria database"}, "ground_state": {"method": "r²SCAN", "program": "dft", "energy_above_hull_meV_per_atom": 34, "band_gap_eV": 1.81, "magnetic_order": "none"}, "notes_on_the_results": {"notes": ["With 2% less and more volume (steps of 0.02 in ln V), and the shape and atoms relaxed, the pressure changes by +0.95 and −0.79 GPa, which is a bulk modulus of 43.4 GPa. Each 1% of volume changes a by 0.24%, b by 0.22% and c by 0.54%.", "The r²SCAN gap changes by −47 meV when squeezed and by +39 meV when stretched, so dE/d ln V is 2.14 eV and dE/dP is −49.3 meV per GPa.", "The least direct gap changes by −43 meV when squeezed and by +34 meV when stretched, so its dE/d ln V is 1.92 eV and its dE/dP is −44.2 meV per GPa."]}, "run_times": {"this_property": ["r²SCAN relaxation in a fixed cell, 8 runs (18 atoms, 120 k-points): from 22 s (3 steps) to 63 s (6 steps) on 16 vCPUs (AMD EPYC), summing to 5.7 min.", "r²SCAN single point with band energies, 3 runs (18 atoms, 24 k-points, bands at 54 k-points): 15 to 27 s each on 16 vCPUs, summing to 62 s.", "Together these used 1.8 vCPU-hours."]}}